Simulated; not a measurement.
{"formula": "Fe5Ni2Pt", "space_group": "I4/mmm", "property": "optical response and colour of a metal", "method": {"name": "r²SCAN", "program": "dft", "known_error": "In our tests on 21 metals, its reflectance near 633 nm missed the measured one by 4 percentage points in the median, but by 19 to 28 in copper, TiN and AuAl₂, and in an earlier test by 38 in VN."}, "notes": ["The spectrum is that of independent particles, without local fields or spin–orbit coupling. The free electrons' damping isn't calculated, but taken as 0.1 eV. The transitions between bands are smeared by 0.1 eV, and their lifetimes, which would smooth peaks and dips, are left out.", "A reflectance is a flat surface's at normal incidence, and the colour is that of its mirror reflection in daylight. They and ε are means over polarisations. The film is free-standing and has that mean ε, and the sunlight is AM1.5G. The sphere is far smaller than the wavelength, and a value for a range is a mean over photon energy.", "These are the figures of the magnetic order that is given, and can change much with that order. The plasma energy and colour can be far off if the moments are false.", "The lowest plasmon is taken as the first energy at which ε₁ rises through zero with an ε₂ under 2, or under 5 if that zero is sharp.", "The remaining notes are on the crystal's structure and ground state.", "r²SCAN puts the magnetic metals Cr, Fe and Co too low in energy beside many of their compounds, so one that has been made can seem unstable, most of all where that element is among its competing phases.", "r²SCAN can give a metal moments that are too large, or that the real one lacks, and can choose the wrong order."], "structure": {"cell": {"a": 3.597, "c": 15.031}, "sites": [["Fe", "2a", 0, 0, 0], ["Fe", "8g", 0, 0.5, 0.1344], ["Ni", "4e", 0, 0, 0.2505], ["Pt", "2b", 0, 0, 0.5]], "relaxed_in": "r²SCAN", "starting_structure": "a calculated one from the Alexandria database"}, "values": {"unscreened_plasma_energy_of_free_electrons_eV": 6.17, "least_unscreened_plasma_energy_over_polarisations_eV": 5.77, "polarisation_of_plasmon_and_onset": "none, as they are those of the mean ε", "lowest_plasmon_eV": null, "interband_onset_eV": null, "reflectance_percent": {"450 nm": 56, "550 nm": 61, "633 nm": 62, "650 nm": 62}, "permittivity_at_633_nm": {"ε1": -6.1, "ε2": 25}, "interband_ε2": {"0.5 eV": 61, "0.75 eV": 26, "1 eV": 23, "1.25 eV": 26, "1.5 eV": 24, "2 eV": 24, "3 eV": 16, "5 eV": 6.3}, "plasmonic_quality_−ε1/ε2_at_633_nm": 0.25, "colour_CIELAB": {"L*": 82, "a*": -1, "b*": 4, "C*": 4}, "sunlight_absorbed_by_an_opaque_piece_percent": 34, "daylight_through_a_10_nm_film_percent": 20, "width_of_hyperbolic_range_eV": 0.0, "absorption_of_a_small_sphere_in_water_um2_per_um3": {"400 to 700 nm": 14, "700 to 1350 nm": 5.0}, "mean_interband_ε2_from_800_to_2500_nm": 28}, "ground_state": {"method": "r²SCAN", "program": "dft", "energy_above_hull_meV_per_atom": 29, "magnetic_order": "ferromagnetic"}, "notes_on_the_results": {"notes": ["The free electrons' plasma energy is 6.17 eV (6.4 across c and 5.8 along c). The mean ε₁ first rises through zero at 11.00 eV, but with an ε₂ of 2.2 that is too damped to count as a plasmon. With such a loss a zero counts only if its width is under a fifth of its energy, and this one's width is more than that energy. The mean ε has no plasmon up to 24 eV.", "The mean ε₂ of the transitions between bands is already over 1 at 0.3 eV, the lowest energy that is looked at, so no onset is given.", "At 633 nm, depending on the polarisation, it reflects 63% across c and 60% along c, a contrast of 3 points.", "The absorption of a small sphere of it in water has no strong, clear peak between 0.5 and 5 eV, but rises to 83 μm² per μm³ by 5 eV. The sphere's plasmon needs ε₁ near −3.5 and a small ε₂."]}, "run_times": {"this_property": ["r²SCAN single point with independent-particle optics (8 atoms, 1,125 k-points, 149 bands, k·p interpolation between the k-points, spin-polarised): 5.0 min on 4 vCPUs (AMD EPYC)."]}}